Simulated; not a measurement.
{"formula": "CaGa2Al6", "space_group": "P4/mmm", "property": "Bader charges", "method": {"name": "r²SCAN, with Bader's analysis of the density", "program": "our DFT code", "known_error": "In our tests on over 100 crystals, our DFT code's and VASP's mean charges of an element differed by 0.01 e in the median, and by about 0.3 e at most, in perchlorates, where our DFT code's match a calculation with all the electrons."}, "notes": ["Sites are numbered by element in the order of the structure's list, and are given only where an element's atoms differ by 0.05 e or more.", "A Bader charge is not an oxidation state: in a salt it's usually smaller, and in an alloy it also counts how the atoms share the space.", "Our own script averages the atoms' charges, and gives any maximum of the density on a bond between two like atoms of a non-metal or metalloid to those atoms.", "Electrons between the atoms, as in an electride, count as an atom's unless the density has a maximum there."], "structure": {"cell": {"a": 4.091, "c": 9.686}, "sites": [["Ca", "1a", 0, 0, 0], ["Ga", "2h", 0.5, 0.5, 0.1281], ["Al", "1b", 0, 0, 0.5], ["Al", "1d", 0.5, 0.5, 0.5], ["Al", "4i", 0, 0.5, 0.2962]], "relaxed_in": "r²SCAN", "starting_structure": "a calculated one from the Alexandria database"}, "values": {"mean_charges_e": {"Ca": 1.36, "Ga": -1.7, "Al": 0.34}, "charges_of_unlike_sites_e": {"Al1": 0.11, "Al2": 0.05, "Al3": 0.47}, "mean_basin_volumes_Å3": {"Ca": 14.2, "Ga": 27.8, "Al": 15.4}}, "ground_state": {"method": "r²SCAN", "program": "our DFT code", "energy_above_hull_meV_per_atom": 48, "magnetic_order": "none"}, "run_times": {"this_property": ["Our DFT code, r²SCAN single point with Bader charges (9 atoms, 576 k-points): 17 s on 4 vCPUs (AMD EPYC)."]}}